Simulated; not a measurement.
{"formula": "Ca3SnH2", "space_group": "Cmcm", "property": "Seebeck coefficient against doping and temperature", "of": {"carriers": "holes"}, "method": {"name": "Boltzmann equation at a constant relaxation time, on r²SCAN's bands with spin–orbit coupling", "program": "The DFT code and BoltzTraP2 26.3.1", "known_error": "In our tests on 18 doped crystals with gaps under 1 eV in r²SCAN, it missed 76 measured coefficients by 24 μV/K in the median, and nine in ten by under 100."}, "notes": ["BoltzTraP2 interpolated the bands from 140 k-points that symmetry leaves distinct, and misses further points near the edges by about 2 meV.", "The undoped values hang on the gap, and the coefficient above all on the assumption that electrons and holes have the same relaxation time. At 300 K they hold only for a perfect crystal, since a real one's defects can outnumber so few carriers.", "Each mass is that of one parabolic band with as many holes and the same conductivity or Seebeck coefficient. Those are of the holes alone, and count the undoped crystal's own among them.", "The values without an axis are for grains of all orientations side by side.", "While one sign of carrier conducts, the coefficient depends on how the relaxation time changes with energy, and not on its length. The second set of values has scattering in proportion to the density of states, which in doped crystals missed measurements by more, nearly always falling short, and sometimes had the wrong sign.", "Doping only moves the Fermi level in the static crystal's bands, which is crude at 10²¹ per cm³. Phonon drag and polarons are left out, and whether the crystal can be so doped or so heated isn't calculated."], "caution": "Some of these results are doubtful; see the notes after them.", "structure": {"cell": {"a": 8.852, "b": 11.364, "c": 5.233}, "sites": [["Ca", "4c", 0, 0.1094, 0.25], ["Ca", "8g", 0.2027, 0.3891, 0.25], ["Sn", "4c", 0, 0.6932, 0.25], ["H", "8e", 0.1516, 0, 0]], "relaxed_in": "r²SCAN", "starting_structure": "a measured one from the Crystallography Open Database"}, "values": {"net_doping_per_cm3": [1e+18, 1e+19, 1e+20, 1e+21], "seebeck_coefficient_microvolt_per_K": {"300 K": [458, 265, 106, 70], "600 K": [-14, 359, 221, 117], "900 K": [-153, -29, 278, 155]}, "seebeck_coefficient_with_scattering_by_density_of_states_microvolt_per_K": {"300 K": [392, 202, 44, -52], "600 K": [-257, 194, 116, -21], "900 K": [-240, -227, 85, 22]}, "seebeck_coefficient_by_axis_microvolt_per_K": {"a": {"300 K": [456, 263, 100, 20], "600 K": [322, 363, 189, 66], "900 K": [81, 210, 255, 108]}, "b": {"300 K": [464, 272, 124, 139], "600 K": [-55, 414, 296, 169], "900 K": [-140, 3, 339, 190]}, "c": {"300 K": [468, 278, 136, 110], "600 K": [-317, 295, 291, 165], "900 K": [-262, -213, 283, 203]}}, "conductivity_over_relaxation_time_1e18_per_ohm_m_s": {"300 K": [0.052, 0.51, 4.1, 17], "600 K": [0.13, 0.33, 2.7, 15], "900 K": [0.84, 0.71, 1.9, 13]}, "conductivity_over_relaxation_time_by_axis_1e18_per_ohm_m_s": {"a": {"300 K": [0.12, 1.2, 9.7, 27], "600 K": [0.16, 0.69, 5.7, 23], "900 K": [0.64, 0.74, 3.3, 18]}, "b": {"300 K": [0.016, 0.15, 1.3, 12], "600 K": [0.057, 0.13, 1.2, 11], "900 K": [0.45, 0.38, 1.1, 9.7]}, "c": {"300 K": [0.016, 0.16, 1.4, 13], "600 K": [0.16, 0.16, 1.3, 12], "900 K": [1.4, 1.0, 1.3, 11]}}, "undoped_seebeck_coefficient_microvolt_per_K": {"300 K": -173, "600 K": -167, "900 K": -164}, "undoped_seebeck_coefficient_with_scattering_by_density_of_states_microvolt_per_K": {"300 K": -455, "600 K": -308, "900 K": -239}, "undoped_seebeck_coefficient_by_axis_microvolt_per_K": {"a": {"300 K": 465, "600 K": 200, "900 K": 64}, "b": {"300 K": -339, "600 K": -205, "900 K": -152}, "c": {"300 K": -631, "600 K": -365, "900 K": -264}}, "undoped_conductivity_over_relaxation_time_1e18_per_ohm_m_s": {"300 K": 0.0015, "600 K": 0.14, "900 K": 0.87}, "undoped_conductivity_over_relaxation_time_by_axis_1e18_per_ohm_m_s": {"a": {"300 K": 0.0017, "600 K": 0.13, "900 K": 0.64}, "b": {"300 K": 0.00063, "600 K": 0.066, "900 K": 0.46}, "c": {"300 K": 0.0022, "600 K": 0.23, "900 K": 1.5}}, "undoped_carriers_of_each_sign_per_cm3": {"300 K": 1.1e+16, "600 K": 1.2e+18, "900 K": 8.9e+18}, "fermi_level_below_the_valence_band_top_eV": {"300 K": [-0.07, -0.01, 0.08, 0.22], "600 K": [-0.2, -0.11, 0.02, 0.19], "900 K": [-0.25, -0.21, -0.06, 0.14]}, "conductivity_mass_in_electron_masses": {"300 K": [0.54, 0.56, 0.68, 1.7], "600 K": [0.89, 0.91, 1.0, 1.9], "900 K": [1.5, 1.5, 1.6, 2.2]}, "seebeck_mass_in_electron_masses": {"300 K": [0.76, 0.77, 0.84, 2.4], "600 K": [1.1, 1.1, 1.2, 2.2], "900 K": [1.6, 1.6, 1.7, 2.1]}, "highest_power_factor_over_relaxation_time_1e10_W_per_m_K2_s": {"300 K": 8.3, "600 K": 21, "900 K": 31}, "doping_at_that_power_factor_per_cm3": {"300 K": 1e+21, "600 K": 1e+21, "900 K": 1e+21}, "seebeck_coefficient_at_that_power_factor_microvolt_per_K": {"300 K": 70, "600 K": 117, "900 K": 155}, "with_a_coefficient_of_at_least_100_microvolt_per_K": {"highest_power_factor_over_relaxation_time_1e10_W_per_m_K2_s": {"300 K": 4.9}, "doping_at_that_power_factor_per_cm3": {"300 K": 5e+19}, "seebeck_coefficient_at_that_power_factor_microvolt_per_K": {"300 K": 146}}, "gap_of_these_bands_eV": 0.36}, "ground_state": {"method": "r²SCAN", "program": "dft", "energy_above_hull_meV_per_atom": 0, "magnetic_order": "none"}, "notes_on_the_results": {"notes": ["The undoped crystal's own electrons and holes change the coefficient by 10 μV/K or more up to 10¹⁹ per cm³ at 600 K and up to 10²⁰ at 900 K, and the second set's often at heavier doping and lower temperature too. Those values, of which some even have their sign reversed, hang on the gap, and on giving electrons and holes the same relaxation time. r²SCAN usually makes a gap too narrow. HSE06 gives these bands a gap of 0.51 eV.", "The bands have a gap of 0.36 eV, against a gap of 0.39 eV without spin–orbit coupling.", "Within 0.3 eV of their top, the valence bands have maxima at Γ (one valley), at a point near k = (0, 0.6, 0.14) (2 valleys, 0.28 eV lower) and at Γ (one valley, 0.30 eV lower). Here k is in the reciprocal axes of the conventional cell. Valleys with a barrier of under 15 meV between them count as one.", "The highest power factor is sought among the dopings of 10¹⁷ to 10²¹ per cm³ that give the coefficient the carriers' own sign, and leave the Fermi level within 0.5 eV of the gap. At 300, 600 and 900 K it is still rising at one of those limits. At 300 K its coefficient is under 100 μV/K in size, so the carriers' own conduction of heat would leave a poor thermoelectric.", "The remaining notes are on the crystal's structure and ground state.", "In r²SCAN, a gap as narrow as this crystal's is often half the real one, or less."]}, "run_times": {"this_property": ["r²SCAN+SOC single point with band energies, 4 runs (12 atoms, 80 k-points): from 9 s (bands at 5 k-points) to 21 s (bands at 59 k-points) on 16 vCPUs (AMD EPYC), summing to 65 s.", "BoltzTraP2, band interpolation and Boltzmann transport (12 atoms, 7 bands, 140 irreducible k-points): 11 s on 4 vCPUs (AMD EPYC).", "BoltzTraP2, band interpolation and search for valleys (12 atoms, 7 bands, 140 irreducible k-points): 7 s on 4 vCPUs (AMD EPYC).", "Together these used 19 vCPU-minutes."]}}